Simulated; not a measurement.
{"formula": "Er4Pt9Al24", "space_group": "P-1", "property": "electric field gradients and quadrupole couplings", "method": {"name": "r²SCAN", "program": "our DFT code", "known_error": "These runs use's own PAW data, which differ from the ground state's."}, "notes": ["The gradients are for atoms at rest. Vzz is the tensor's principal value of largest size. A coupling is the size of eQVzz/h, for the isotope's tabulated quadrupole moment Q (Stone, IAEA, INDC(NDS)-0833, 2021). A site's number counts its element's sites in the structure's order.", "Spin–orbit coupling is left out, which can move the gradients at and beside Pt. In our tests it moved some heavy elements' by next to nothing, and Bi's in Bi₂Se₃ by over half.", "In our tests on five metals of lanthanides with 4f in the core, each relaxed in both codes, our DFT code's and VASP's gradients at atoms other than the lanthanide and Pt differed by up to a quarter, and small ones and their asymmetries by more.", "Any hyperfine field from the 4f moments of Er is left out.", "The remaining notes are on the crystal's structure and ground state.", "Er is calculated as trivalent, with its 4f electrons held in the core, so their moment and levels are left out. Its PAW file is pslibrary's, regenerated with an added f projector that was set by agreement with VASP.", "The ground state's values with spin–orbit coupling are our DFT code's without it, plus the changes that VASP finds in r²SCAN, since our DFT code can't add it with our PAW files that hold 4f electrons in the core."], "caution": "Some of these results are doubtful; see the notes after them.", "structure": {"cell": {"a": 7.473, "b": 7.475, "c": 13.064, "alpha": 79.07, "beta": 84.54, "gamma": 60.12}, "sites": [["Er", "2i", 0.0013, 0.7324, 0.8078], ["Er", "2i", 0.3319, 0.0624, 0.8077], ["Pt", "1a", 0, 0, 0], ["Pt", "2i", 0.0086, 0.1117, 0.6391], ["Pt", "2i", 0.3248, 0.454, 0.6379], ["Pt", "2i", 0.3282, 0.3283, 0.9999], ["Pt", "2i", 0.3332, 0.2044, 0.3609], ["Al", "2i", 0.0006, 0.352, 0.9447], ["Al", "2i", 0.0006, 0.1859, 0.441], ["Al", "2i", 0.0066, 0.5564, 0.3285], ["Al", "2i", 0.1306, 0.8081, 0.1844], ["Al", "2i", 0.3324, 0.6829, 0.9537], ["Al", "2i", 0.3334, 0.1468, 0.559], ["Al", "2i", 0.3323, 0.5209, 0.4388], ["Al", "2i", 0.3337, 0.9822, 0.0553], ["Al", "2i", 0.3345, 0.8829, 0.3287], ["Al", "2i", 0.336, 0.3979, 0.1831], ["Al", "2i", 0.3402, 0.7695, 0.6699], ["Al", "2i", 0.4582, 0.397, 0.8165]], "relaxed_in": "r²SCAN", "starting_structure": "a calculated one from the Materials Project"}, "values": {"sites": {"Er1": {"Vzz_1e21_V_per_m2": null}, "Er2": {"Vzz_1e21_V_per_m2": null}, "Pt1": {"Vzz_1e21_V_per_m2": -5.81, "asymmetry": 0.55, "Vzz_axis": "at 27° to its shortest bond (to Al)"}, "Pt2": {"Vzz_1e21_V_per_m2": -3.19, "asymmetry": 0.28, "Vzz_axis": "towards a neighbouring Al"}, "Pt3": {"Vzz_1e21_V_per_m2": -4.51, "asymmetry": 0.17, "Vzz_axis": "towards a neighbouring Al"}, "Pt4": {"Vzz_1e21_V_per_m2": 4.57, "asymmetry": 0.56, "Vzz_axis": "at 67° to its shortest bond (to Al)"}, "Pt5": {"Vzz_1e21_V_per_m2": -3.04, "asymmetry": 0.21, "Vzz_axis": "towards a neighbouring Al"}, "Al1": {"Vzz_1e21_V_per_m2": 1.54, "asymmetry": 0.13, "isotope": "27Al", "quadrupole_coupling_size_MHz": 5.47, "highest_NQR_line_MHz": 1.64}, "Al2": {"Vzz_1e21_V_per_m2": -1.48, "asymmetry": 0.09, "isotope": "27Al", "quadrupole_coupling_size_MHz": 5.26, "highest_NQR_line_MHz": 1.58}, "Al3": {"Vzz_1e21_V_per_m2": 4.35, "asymmetry": 0.02, "isotope": "27Al", "quadrupole_coupling_size_MHz": 15.4, "highest_NQR_line_MHz": 4.62}, "Al4": {"Vzz_1e21_V_per_m2": 1.73, "asymmetry": 0.75, "isotope": "27Al", "quadrupole_coupling_size_MHz": 6.13, "highest_NQR_line_MHz": 1.69}, "Al5": {"Vzz_1e21_V_per_m2": 2.84, "asymmetry": 0.1, "isotope": "27Al", "quadrupole_coupling_size_MHz": 10.1, "highest_NQR_line_MHz": 3.01}, "Al6": {"Vzz_1e21_V_per_m2": -1.49, "asymmetry": 0.03, "isotope": "27Al", "quadrupole_coupling_size_MHz": 5.28, "highest_NQR_line_MHz": 1.58}, "Al7": {"Vzz_1e21_V_per_m2": -1.02, "asymmetry": 0.1, "isotope": "27Al", "quadrupole_coupling_size_MHz": 3.62, "highest_NQR_line_MHz": 1.08}, "Al8": {"Vzz_1e21_V_per_m2": 1.56, "asymmetry": 0.13, "isotope": "27Al", "quadrupole_coupling_size_MHz": 5.53, "highest_NQR_line_MHz": 1.65}, "Al9": {"Vzz_1e21_V_per_m2": 4.36, "asymmetry": 0.03, "isotope": "27Al", "quadrupole_coupling_size_MHz": 15.5, "highest_NQR_line_MHz": 4.64}, "Al10": {"Vzz_1e21_V_per_m2": 1.78, "asymmetry": 0.71, "isotope": "27Al", "quadrupole_coupling_size_MHz": 6.31, "highest_NQR_line_MHz": 1.75}, "Al11": {"Vzz_1e21_V_per_m2": 4.39, "asymmetry": 0.03, "isotope": "27Al", "quadrupole_coupling_size_MHz": 15.6, "highest_NQR_line_MHz": 4.67}, "Al12": {"Vzz_1e21_V_per_m2": 1.76, "asymmetry": 0.75, "isotope": "27Al", "quadrupole_coupling_size_MHz": 6.22, "highest_NQR_line_MHz": 1.72}}}, "ground_state": {"method": "r²SCAN", "program": "our DFT code", "energy_above_hull_meV_per_atom": 0, "magnetic_order_without_4f_moments": "none"}, "notes_on_the_results": {"notes": ["In 10²¹ V/m², Vzz comes out as +1.06 (asymmetry 0.41) at Er1 and +1.36 (asymmetry 0.25) at Er2. That isn't given as a value, since the 4f electrons are frozen as a round shell, which leaves out their own gradient.", "At Pt2, a coarser mesh of k-points changes the gradient by 23%.", "At Pt3, a coarser mesh of k-points changes the gradient by 12%.", "At Pt4, a coarser mesh of k-points changes the gradient by 7%.", "At Pt5, a coarser mesh of k-points changes the gradient by 20%.", "By Löwdin's projections in our DFT code, Pt1's d orbitals hold 8.97 electrons, and dxy + dx²−y² − (dxz + dyz)/2 − dz² is +0.02, with z along the axis of Vzz; Pt3's d orbitals hold 8.98 electrons, and dxy + dx²−y² − (dxz + dyz)/2 − dz² is 0.00, with z along the axis of Vzz; Pt4's d orbitals hold 8.96 electrons, and dxy + dx²−y² − (dxz + dyz)/2 − dz² is −0.01, with z along the axis of Vzz. These counts move charge from anions to cations, so they compare only between sites with like neighbours, and to about 0.03 electron. A positive imbalance makes Vzz more positive, but uneven p orbitals, which aren't counted, often outweigh it.", "The gradient at Pt1, Pt2, Pt3, Pt4 and Pt5 is what is left of large parts that cancel.", "At Al1, Al2, Al3, Al4, Al5, Al6, Al7, Al8, Al9, Al10, Al11 and Al12, a coarser mesh of k-points may change the gradient by up to a quarter, or by 0.04 × 10²¹ V/m² where it is small.", "We haven't compared a gradient at Pt1, Pt2, Pt3, Pt4 and Pt5 with measurement, so the known error doesn't cover it."]}, "run_times": {"this_property": ["Our DFT code, r²SCAN single point with electric field gradients (37 atoms, 196 k-points): 59 s on 16 vCPUs (Intel Xeon).", "Our DFT code, r²SCAN single point with electric field gradients on a coarser k-mesh as a check (37 atoms, 108 k-points): 34 s on 16 vCPUs (Intel Xeon).", "Our DFT code, r²SCAN single point (37 atoms, 168 k-points): 2.0 min on 16 vCPUs (AMD EPYC).", "Together these used 56 vCPU-minutes."]}}